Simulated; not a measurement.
{"formula": "BaSn2Bi", "space_group": "Cmcm", "property": "Bader charges", "method": {"name": "r²SCAN+rVV10, with Bader's analysis of the density", "program": "our DFT code", "known_error": "In our tests on over 100 crystals, our DFT code's and VASP's mean charges of an element differed by 0.01 e in the median, and by about 0.3 e at most, in perchlorates, where our DFT code's match a calculation with all the electrons."}, "notes": ["A Bader charge is not an oxidation state: in a salt it's usually smaller, and in an alloy it also counts how the atoms share the space.", "Our own script averages the atoms' charges, and gives any maximum of the density on a bond between two like atoms of a non-metal or metalloid to those atoms.", "Electrons between the atoms, as in an electride, count as an atom's unless the density has a maximum there.", "The values leave out spin–orbit coupling."], "structure": {"cell": {"a": 7.284, "b": 7.012, "c": 10.25}, "sites": [["Ba", "4a", 0, 0, 0], ["Sn", "8g", 0.2092, 0.3109, 0.25], ["Bi", "4b", 0, 0.5, 0]], "relaxed_in": "r²SCAN+rVV10", "starting_structure": "a calculated one from the Alexandria database"}, "values": {"mean_charges_e": {"Ba": 1.17, "Sn": -0.29, "Bi": -0.59}, "mean_basin_volumes_Å3": {"Ba": 27.0, "Sn": 33.4, "Bi": 37.1}}, "ground_state": {"method": "r²SCAN+rVV10", "program": "our DFT code", "energy_above_hull_meV_per_atom": 113, "magnetic_order": "none"}, "notes_on_the_results": {"notes": ["The remaining notes are on the crystal's structure and ground state.", "Another structure of this formula, one from the Materials Project in space group Cm, lies 79 meV per atom below the crystal."]}, "run_times": {"this_property": ["Our DFT code, r²SCAN+rVV10 single point with Bader charges (8 atoms, 392 k-points): 15 s on 16 vCPUs (Intel Xeon)."]}}